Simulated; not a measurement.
{"formula": "LiTlNpF6", "space_group": "P-31c", "property": "band gap", "method": {"name": "HSE06, without phonons or spin–orbit coupling", "program": "dft", "known_error": "We have no test on such magnets, and in our tests on four magnetic dioxides of actinides HSE06 missed the measured gap by 0.3 eV on average."}, "notes": ["Whether the gap is direct is judged in the zone of the magnetic cell, which is twice as large as the crystal's primitive cell and folds its bands.", "Spin–orbit coupling, which is left out, splits a partly filled f shell, and may change this gap markedly.", "The remaining notes are on the crystal's structure and ground state.", "A partly filled 5f shell has several states in r²SCAN, and a calculation can end in one that is up to 0.1 eV per atom above the lowest, with another gap and another ranking of the magnetic orders.", "The ground state's moments on neptunium are the spins alone, without the orbital moments that spin–orbit coupling brings. The real moments on neptunium, and their order, may be quite different, or they may vanish.", "r²SCAN puts the filled 5f levels of neptunium too high and the empty ones too low, so the real gap may be much wider than r²SCAN's, as it was by 1.5 to 2 eV in our tests of three dioxides.", "r²SCAN can choose the wrong magnetic order, or give one to a crystal that really has none."], "caution": "The crystal's structure or ground state is in some doubt; see the notes after the results.", "structure": {"cell": {"a": 5.611, "c": 12.066}, "sites": [["Li", "2c", "1/3", "2/3", 0.25], ["Tl", "2b", 0, 0, 0], ["Np", "2d", "2/3", "1/3", 0.25], ["F", "12i", 0.0152, 0.3802, 0.1543]], "relaxed_in": "r²SCAN", "starting_structure": "a calculated one from the Alexandria database"}, "values": {"band_gap_eV": 4.17, "gap_type": "direct", "least_direct_gap_eV": 4.17, "band_gap_with_spin_orbit_eV": null}, "ground_state": {"method": "r²SCAN", "program": "dft", "energy_above_hull_meV_per_atom": 82, "band_gap_eV": 2.04, "band_gap_with_spin_orbit_eV": 1.91, "magnetic_order": "antiferromagnetic"}, "notes_on_the_results": {"notes": ["HSE06 with spin–orbit coupling isn't set up here for magnets. The change that the coupling makes in r²SCAN would leave a gap of 4.04 eV, but what it does to this partly filled shell there needn't hold in HSE06.", "The remaining notes are on the crystal's structure and ground state.", "The ground state's band edges weren't searched for again with spin–orbit coupling, so its gap with that may be too wide."]}, "run_times": {"this_property": ["HSE06 single point with band energies, 2 runs (36 atoms, 16 k-points, bands at 4 k-points, spin-polarised): 15 to 45 min each on 32 vCPUs (Intel Xeon).", "PBEsol+U single point, 2 runs (36 atoms, 6 k-points, spin-polarised): 65 s to 13 min each on 4 vCPUs (Intel Xeon).", "PBEsol+U search for the lowest filling of the orbitals (36 atoms, 6 k-points, spin-polarised, light settings): 18 min on 4 vCPUs (Intel Xeon).", "Together these used 34 vCPU-hours."]}}